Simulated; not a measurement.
{"formula": "Ca10Bi4O3", "space_group": "I4/mmm", "property": "relaxed structure and formation energy", "method": {"name": "r²SCAN+rVV10", "program": "dft", "known_error": "On compounds with a large volume per atom in our tests, it missed measured formation enthalpies by 0.06 eV per atom and volumes by 1.7% on average. Its competing phases and elements may have used one too. Put on one zero, their energies agreed within 0.13 meV per atom in nine of ten, but about one magnetic run in fifty ended in another state."}, "notes": ["The hull is built from a list of measured and predicted phases of these elements, in the same method. Most of those were relaxed by a learned potential and then loosely by DFT, which in a few left the potential's cell as it was.", "Without spin–orbit coupling, which lowers free atoms of Tl, Pb, Bi and Po, the cohesive energy is too high.", "The states at the Fermi level are averaged over about 0.1 eV.", "A label such as Ca1 counts that element's sites, in the structure's order.", "The formation energy is relative to fcc Ca, rhombohedral Bi and O₂ molecules.", "Our list of phases has no other structure of this formula, so none was compared."], "values": {"formation_energy_eV_per_atom": -1.751, "energy_above_hull_meV_per_atom": 82, "cohesive_energy_eV_per_atom": 4.16, "band_gap_eV": 0.0, "states_at_fermi_level_per_eV_per_atom": 0.38, "unenhanced_sommerfeld_coefficient_mJ_per_K2_per_mol_of_atoms": 0.9, "density_g_per_cm3": 5.21, "volume_Å3_per_atom": 24.1, "magnetic_order": "none", "formation_energy_with_spin_orbit_eV_per_atom": -1.73, "band_gap_with_spin_orbit_eV": 0.0, "states_at_fermi_level_with_spin_orbit_per_eV_per_atom": 0.38, "dimensions_of_bonding": 3, "is_polar": false, "nearest_neighbours_Å": {"Ca–O": 2.33, "Ca–Bi": 3.21}, "neighbours": {"Ca1": "2 O at 2.38 Å (180° apart), 8 Ca (4 at 3.36 and 4 at 3.42 Å) and 4 Bi at 3.40 Å", "Ca2": "2 O at 2.33 and 2.46 Å (180° apart) and 4 Bi at 3.36 Å", "Ca3": "1 O at 2.93 Å and 5 Bi (1 at 3.21 and 4 at 3.40 Å)", "Ca4": "2 O at 2.38 Å (173° apart), 4 Bi (2 at 3.30 and 2 at 3.44 Å) and 6 Ca (4 at 3.36 and 2 at 3.43 Å)", "Bi1": "9 Ca (1 at 3.21, 4 at 3.30 and 4 at 3.40 Å)", "Bi2": "12 Ca (4 at 3.36, 4 at 3.40 and 4 at 3.44 Å) [cuboctahedron]", "O1": "6 Ca (4 at 2.38 and 2 at 2.46 Å) [OCa₆ octahedron]", "O2": "6 Ca (1 at 2.33, 4 at 2.38 and 1 at 2.93 Å) [OCa₆ octahedron, uneven bonds, angles 87 to 93°]"}, "lowest_mixture_of_other_formulas": [{"formula": "Ca4Bi2O", "space_group": "I4/mmm", "share_of_atoms": 0.824, "formation_energy_eV_per_atom": -1.757, "structure_is_from": "the Materials Project"}, {"formula": "CaO", "space_group": "Fm-3m", "share_of_atoms": 0.118, "formation_energy_eV_per_atom": -3.28, "structure_is_from": "the Materials Project"}, {"formula": "Ca", "share_of_atoms": 0.059}], "energy_above_that_mixture_meV_per_atom": 82}, "structure": {"cell": {"a": 4.752, "c": 36.283}, "sites": [["Ca", "4c", 0, 0.5, 0], ["Ca", "4e", 0, 0, 0.0677], ["Ca", "4e", 0, 0, 0.2126], ["Ca", "8g", 0, 0.5, 0.1358], ["Bi", "4e", 0, 0, 0.3012], ["Bi", "4e", 0, 0, 0.4329], ["O", "2a", 0, 0, 0], ["O", "4e", 0, 0, 0.1318]], "relaxed_in": "r²SCAN+rVV10", "before_relaxation": {"source": "a calculated one from the Alexandria database", "space_group": "I4/mmm", "cell": {"a": 4.78, "c": 37.662}, "sites": [["Ca", "4c", 0, 0.5, 0], ["Ca", "4e", 0, 0, 0.0677], ["Ca", "4e", 0, 0, 0.2151], ["Ca", "8g", 0, 0.5, 0.1359], ["Bi", "4e", 0, 0, 0.3016], ["Bi", "4e", 0, 0, 0.4332], ["O", "2a", 0, 0, 0], ["O", "4e", 0, 0, 0.1291]]}}, "notes_on_the_results": {"notes": ["DFT reaches this structure both by itself and after a learned potential has taken the relaxation's first steps. No distortion of lower symmetry was looked for, except any that an order of spins or orbitals brings, so the crystal may be unstable against one.", "The values with spin–orbit coupling rest on a further run, with no atom moved. All the others leave it out. In our tests on four compounds of Pb, formation energies lay 0.12 eV per atom below measured enthalpies on average without the coupling, and 0.03 below with it. The coupling's change in the states at the Fermi level is only rough, above all near a band's edge, since its tetrahedra aren't corrected for the bands' curvature.", "No moments survive from a start with parallel spins."]}, "run_times": {"relaxation_and_ground_state": ["The learned potential PET-MAD, first guess at the structure, which DFT may not use (17 atoms): 21 s on 4 vCPUs (AMD EPYC).", "r²SCAN+rVV10 single point, 3 runs (17 atoms): from 16 s (81 k-points, light settings) to 33 s (25 k-points, spin-polarised) on 4 vCPUs (AMD EPYC), summing to 72 s.", "r²SCAN+rVV10 single point, 2 runs (17 atoms): 10 s (81 k-points, spin-polarised, light settings) and 16 s (256 k-points) on 16 vCPUs (AMD EPYC).", "r²SCAN+rVV10 relaxation, 2 runs (17 atoms): 16 s (121 k-points, 5 steps) and 20 s (49 k-points, 7 steps) on 16 vCPUs (AMD EPYC).", "r²SCAN+rVV10 single point with band energies (17 atoms, 128 k-points, bands at 76 k-points): 25 s on 16 vCPUs (AMD EPYC).", "r²SCAN+rVV10 single point with density of states (17 atoms, 49 k-points, 392-point k-mesh for the density of states): 12 s on 16 vCPUs (AMD EPYC).", "r²SCAN+rVV10+SOC single point with density of states (17 atoms, 49 k-points, 392-point k-mesh for the density of states): 50 s on 16 vCPUs (AMD EPYC).", "Together these used 46 vCPU-minutes."]}}